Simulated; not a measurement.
{"formula": "Ca2Sn2As3", "space_group": "C2/m", "property": "Bader charges", "method": {"name": "r²SCAN+rVV10, with Bader's analysis of the density", "program": "our DFT code", "known_error": "In our tests on over 100 crystals, our DFT code's and VASP's mean charges of an element differed by 0.01 e in the median, and by about 0.3 e at most, in perchlorates, where our DFT code's match a calculation with all the electrons."}, "notes": ["Sites are numbered by element in the order of the structure's list, and are given only where an element's atoms differ by 0.05 e or more.", "A Bader charge is not an oxidation state: in a salt it's usually smaller, and in an alloy it also counts how the atoms share the space.", "Our own script averages the atoms' charges, and gives any maximum of the density on a bond between two like atoms of a non-metal or metalloid to those atoms.", "Electrons between the atoms, as in an electride, count as an atom's unless the density has a maximum there.", "The values leave out spin–orbit coupling."], "values": {"mean_charges_e": {"Ca": 1.46, "Sn": 0.43, "As": -1.26}, "charges_of_unlike_sites_e": {"As1": -1.39, "As2": -1.19}, "mean_basin_volumes_Å3": {"Ca": 15.0, "Sn": 26.9, "As": 35.4}}, "structure": {"cell": {"a": 14.919, "b": 4.116, "c": 6.564, "beta": 109.57}, "sites": [["Ca", "4i", 0.3498, 0, 0.8339], ["Sn", "4i", 0.0821, 0, 0.687], ["As", "2a", 0, 0, 0], ["As", "4i", 0.3097, 0, 0.3366]], "relaxed_in": "r²SCAN+rVV10", "starting_structure": "a calculated one from the Alexandria database"}, "ground_state": {"method": "r²SCAN+rVV10", "program": "our DFT code", "energy_above_hull_meV_per_atom": 87, "magnetic_order": "none"}, "run_times": {"this_property": ["Our DFT code, r²SCAN+rVV10 single point with Bader charges (7 atoms, 450 k-points): 16 s on 16 vCPUs (AMD EPYC)."]}}